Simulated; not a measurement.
{"pair": "He–Ta", "atomic_numbers": [2, 73], "series": ["Short-range repulsion between He and another atom", "Short-range repulsion between Ta and another atom"], "about": "The energy of two neutral atoms as they're pushed together, over that of the separate atoms in the same method. It sets how an ion scatters and slows in plasma etching, sputtering and implantation. Each value is that of the lowest electronic state found with the nuclei at rest. A real collision can be too fast to stay in that state, and can eject electrons, and in a solid the neighbours change the last few eV.", "method": "All-electron calculations in PySCF, spin-unrestricted, with scalar relativity (spin-free X2C), Gaussian nuclei, density fitting and no spin–orbit coupling. The basis is Dyall's uncontracted all-electron triple-zeta one, to which we added even-tempered diffuse functions, and d and f functions in its gaps. It has no counterpoise correction. Of the functionals, r²SCAN is the main one, and only ωB97M-V has a term for dispersion.", "search": "At each distance r²SCAN searched the spins and the numbers of filled σ, π, δ and φ orbitals, in the like double-zeta basis, with real orbitals and the symmetry C2v. It moved one electron at a time, tried the neighbouring distances' configurations and orbitals, and tried opposite spins on the two atoms. The other methods ranked up to twelve of its configurations within 2 eV of its lowest, in that basis. Its own lowest few and each of theirs were then run in the triple-zeta basis, where each method gives its lowest. They all start from r²SCAN's orbitals, so they can miss a state that it puts higher or lacks, as where Hartree–Fock would part the two spins further, or slide into another of the same symmetry. No solution's stability was tested, so one may be a saddle point, and too high. For each free atom, up to eight within 2 eV were run in every method. A d-block atom was also run from every high-spin filling of its s and d orbitals, and of their hybrids. Under about 100 eV, Hartree–Fock then made a like search of its own for the pair, and gives the lower of its two results. MP2 and CCSD(T) weren't run on that search's states.", "correlated_methods": "CCSD(T) is unrestricted MP2 in the triple-zeta basis, plus the difference between CCSD(T) and MP2 in the double-zeta one, without its highest empty orbitals. For the pair it's the lowest over the configurations that are lowest in r²SCAN, ωB97M-V or MP2. A run with an amplitude over 0.6 has broken down, and isn't counted, for the pair or for an atom. CCSD(T) also needs the same Hartree–Fock determinant in both bases. So under 100 eV it isn't given where a jump in the difference between their MP2 correlation energies suggests otherwise, as at about 0.2% of points. MP2 and CCSD(T) correlate the outer 29 of the 75 electrons, and are given only at distances where a gap still lies between those and the rest. In MP2 tests of four heavy pairs that freeze shallow shells, that raised the repulsion by up to 4% at 20 to 110 eV, and by up to 16% at a few eV.", "formulas": "ZBL, Kr–C and Molière aren't calculations of this pair. They're the general screened Coulomb formulas that simulators of sputtering and implantation use, with the last two on Firsov's screening length, as in SDTrimSP's manual (Mutzke et al., report IPP 2019-02).", "numerical_checks": "A sample of 89 pairs was searched again, about twice as widely. Atoms with open d shells are the hardest to search, and there is one such atom in 39 of those pairs, and two in 14. Of the sample's 1845 distances, the second search was over 0.05 eV lower at 5 (at worst by 0.08 eV, for Mg–La at 2.2 Å, or 4% of its energy of 2.11 eV), and the first at 4 (at worst by 0.12 eV, for Br–Zr at 2 Å, or 7.1% of its energy of -1.67 eV). At 24 test geometries of 12 pairs, a much finer grid, exact integrals on the same density, and dropping fewer nearly dependent functions each moved r²SCAN's repulsion by at most 0.004 eV, and at most 0.7%.", "lab_check": "This sort of pair hasn't been checked against measurements, which we have only for pairs of noble gases. Pairs of noble gases missed our check against 26 curves of 14 pairs, which were fitted to the scattering of fast beams between 1954 and 1974, and mostly come from one review (Leonas, Sov. Phys. Usp. 15, 266 (1973)). At the middles of those curves, from 0.4 to 78 eV, r²SCAN's closest approach is off by a mean 5.4% (the mark was 5%, the signed mean is +3.7% and the worst 13%), CCSD(T)'s by 5.4% and the ZBL formula's by 9.7%. In its changes between pairs, of a mean 0.61 Å, r²SCAN is off by 21% (the mark was a third), with the right sign in 219 of the 222 over 0.1 Å.", "doubts": ["All the methods lack spin–orbit coupling, which is strong in Ta. In rough tests of six pairs with W, Pt, Pb or Bi (smeared r²SCAN without spin, in the double-zeta basis), it raised the repulsion by 8 to 48% at 2 to 5 eV, and moved it by up to 5% near 35 eV, and by at most 0.6% over 200 eV. So the last few eV are probably too low, and the free atom's spin needn't be the real one's."], "free_atoms_in_r²SCAN": {"He": {"spin": 0, "highest_filled_level_eV": -16.54}, "Ta": {"spin": 3, "highest_filled_level_eV": -4.72}}, "energies_eV": [{"distance_Å": 0.1, "r²SCAN": 9053.9, "LDA": 9052.7, "PBE0": 9052.8, "ωB97M-V": 9053.6, "Hartree–Fock": 9051.2, "MP2": 9051.3, "CCSD(T)": 9051.2, "ZBL": 9941.0, "Kr–C": 9419.7, "Molière": 9009.8}, {"distance_Å": 0.125, "r²SCAN": 6197.4, "LDA": 6195.8, "PBE0": 6196.2, "ωB97M-V": 6197.1, "Hartree–Fock": 6194.7, "MP2": 6194.8, "CCSD(T)": 6194.7, "ZBL": 6865.6, "Kr–C": 6435.8, "Molière": 6166.7}, {"distance_Å": 0.15, "r²SCAN": 4438.7, "LDA": 4437.2, "PBE0": 4437.6, "ωB97M-V": 4438.5, "Hartree–Fock": 4436.0, "MP2": 4436.1, "CCSD(T)": 4436.0, "ZBL": 4978.4, "Kr–C": 4631.1, "Molière": 4447.2}, {"distance_Å": 0.2, "r²SCAN": 2464.8, "LDA": 2464.4, "PBE0": 2464.2, "ωB97M-V": 2465.0, "Hartree–Fock": 2462.1, "MP2": 2462.0, "CCSD(T)": 2462.0, "ZBL": 2876.6, "Kr–C": 2653.8, "Molière": 2573.6}, {"distance_Å": 0.25, "r²SCAN": 1491.1, "LDA": 1491.0, "PBE0": 1490.8, "ωB97M-V": 1491.6, "Hartree–Fock": 1488.9, "MP2": 1488.4, "CCSD(T)": 1488.6, "ZBL": 1804.2, "Kr–C": 1659.5, "Molière": 1641.7}, {"distance_Å": 0.3, "r²SCAN": 969.8, "LDA": 969.4, "PBE0": 969.6, "ωB97M-V": 970.5, "Hartree–Fock": 968.4, "MP2": 967.5, "CCSD(T)": 967.7, "ZBL": 1195.7, "Kr–C": 1098.0, "Molière": 1118.0}, {"distance_Å": 0.35, "r²SCAN": 664.2, "LDA": 663.4, "PBE0": 664.0, "ωB97M-V": 664.9, "Hartree–Fock": 663.7, "MP2": 662.3, "CCSD(T)": 662.7, "ZBL": 825.1, "Kr–C": 756.0, "Molière": 797.2}, {"distance_Å": 0.4, "r²SCAN": 469.7, "LDA": 468.6, "PBE0": 469.6, "ωB97M-V": 470.2, "Hartree–Fock": 469.9, "MP2": 468.0, "CCSD(T)": 468.4, "ZBL": 587.8, "Kr–C": 536.5, "Molière": 587.3}, {"distance_Å": 0.45, "r²SCAN": 339.0, "LDA": 337.8, "PBE0": 339.0, "ωB97M-V": 339.4, "Hartree–Fock": 339.9, "MP2": 337.4, "CCSD(T)": 337.9, "ZBL": 429.5, "Kr–C": 390.0, "Molière": 443.2}, {"distance_Å": 0.5, "r²SCAN": 248.7, "LDA": 247.5, "PBE0": 248.8, "ωB97M-V": 249.1, "Hartree–Fock": 250.1, "MP2": 247.2, "CCSD(T)": 247.9, "ZBL": 320.6, "Kr–C": 289.2, "Molière": 340.5}, {"distance_Å": 0.6, "r²SCAN": 140.2, "LDA": 139.0, "PBE0": 140.4, "ωB97M-V": 140.7, "Hartree–Fock": 141.8, "MP2": 139.0, "CCSD(T)": 139.7, "ZBL": 187.8, "Kr–C": 166.9, "Molière": 208.7}, {"distance_Å": 0.7, "r²SCAN": 83.69, "LDA": 82.3, "PBE0": 83.83, "ωB97M-V": 84.05, "Hartree–Fock": 85.38, "MP2": 82.67, "CCSD(T)": 83.34, "ZBL": 115.8, "Kr–C": 101.3, "Molière": 132.4}, {"distance_Å": 0.8, "r²SCAN": 52.03, "LDA": 50.62, "PBE0": 52.14, "ωB97M-V": 52.37, "Hartree–Fock": 53.77, "MP2": 51.31, "CCSD(T)": 51.9, "ZBL": 74.24, "Kr–C": 63.88, "Molière": 85.99}, {"distance_Å": 0.9, "r²SCAN": 33.01, "LDA": 31.72, "PBE0": 33.09, "ωB97M-V": 33.41, "Hartree–Fock": 34.68, "MP2": 32.63, "CCSD(T)": 33.15, "ZBL": 49.0, "Kr–C": 41.51, "Molière": 56.79}, {"distance_Å": 1.0, "r²SCAN": 21.02, "LDA": 19.94, "PBE0": 21.07, "ωB97M-V": 21.38, "Hartree–Fock": 22.52, "MP2": 20.81, "CCSD(T)": 21.21, "ZBL": 33.12, "Kr–C": 27.6, "Molière": 37.99}, {"distance_Å": 1.1, "r²SCAN": 13.3, "LDA": 12.37, "PBE0": 13.33, "ωB97M-V": 13.63, "Hartree–Fock": 14.58, "MP2": 13.22, "CCSD(T)": 13.51, "ZBL": 22.83, "Kr–C": 18.69, "Molière": 25.67}, {"distance_Å": 1.2, "r²SCAN": 8.349, "LDA": 7.511, "PBE0": 8.358, "ωB97M-V": 8.629, "Hartree–Fock": 9.408, "MP2": 8.36, "CCSD(T)": 8.537, "ZBL": 16.01, "Kr–C": 12.83, "Molière": 17.5}, {"distance_Å": 1.3, "r²SCAN": 5.207, "LDA": 4.46, "PBE0": 5.206, "ωB97M-V": 5.442, "Hartree–Fock": 6.051, "MP2": 5.287, "CCSD(T)": 5.372, "ZBL": 11.39, "Kr–C": 8.907, "Molière": 12.01}, {"distance_Å": 1.4, "r²SCAN": 3.25, "LDA": 2.587, "PBE0": 3.242, "ωB97M-V": 3.445, "Hartree–Fock": 3.862, "MP2": 3.375, "CCSD(T)": 3.388, "ZBL": 8.216, "Kr–C": 6.239, "Molière": 8.29}, {"distance_Å": 1.5, "r²SCAN": 2.054, "LDA": 1.473, "PBE0": 2.047, "ωB97M-V": 2.215, "Hartree–Fock": 2.489, "MP2": 2.205, "CCSD(T)": 2.167, "ZBL": 6.001, "Kr–C": 4.402, "Molière": 5.753}, {"distance_Å": 1.6, "r²SCAN": 1.328, "LDA": 0.835, "PBE0": 1.336, "ωB97M-V": 1.474, "Hartree–Fock": 1.643, "MP2": 1.501, "CCSD(T)": 1.431, "ZBL": 4.434, "Kr–C": 3.125, "Molière": 4.01}, {"distance_Å": 1.8, "r²SCAN": 0.641, "LDA": 0.307, "PBE0": 0.681, "ωB97M-V": 0.769, "Hartree–Fock": 0.826, "MP2": 0.83, "CCSD(T)": 0.74, "ZBL": 2.498, "Kr–C": 1.597, "Molière": 1.97}, {"distance_Å": 2.0, "r²SCAN": 0.427, "LDA": 0.171, "PBE0": 0.446, "ωB97M-V": 0.501, "Hartree–Fock": 0.538, "MP2": 0.564, "CCSD(T)": 0.488, "ZBL": 1.461, "Kr–C": 0.828, "Molière": 0.98}, {"distance_Å": 2.2, "r²SCAN": 0.31, "LDA": 0.122, "PBE0": 0.325, "ωB97M-V": 0.358, "Hartree–Fock": 0.429, "MP2": 0.414, "CCSD(T)": 0.362, "ZBL": 0.881, "Kr–C": 0.434, "Molière": 0.493}, {"distance_Å": 2.4, "r²SCAN": 0.229, "LDA": 0.082, "PBE0": 0.234, "ωB97M-V": 0.253, "Hartree–Fock": 0.374, "MP2": 0.301, "CCSD(T)": 0.266, "ZBL": 0.546, "Kr–C": 0.23, "Molière": 0.25}, {"distance_Å": 2.6, "r²SCAN": 0.167, "LDA": 0.047, "PBE0": 0.161, "ωB97M-V": 0.17, "Hartree–Fock": 0.278, "MP2": 0.208, "CCSD(T)": 0.186, "ZBL": 0.346, "Kr–C": 0.122, "Molière": 0.127}, {"distance_Å": 2.8, "r²SCAN": 0.119, "LDA": 0.02, "PBE0": 0.105, "ωB97M-V": 0.108, "Hartree–Fock": 0.196, "MP2": 0.136, "CCSD(T)": 0.122, "ZBL": 0.223, "Kr–C": 0.066, "Molière": 0.065}, {"distance_Å": 3.0, "r²SCAN": 0.083, "LDA": 0.003, "PBE0": 0.065, "ωB97M-V": 0.065, "Hartree–Fock": 0.135, "MP2": 0.084, "CCSD(T)": 0.075, "ZBL": 0.145, "Kr–C": 0.035, "Molière": 0.034}, {"distance_Å": 3.25, "r²SCAN": 0.053, "LDA": -0.008, "PBE0": 0.033, "ωB97M-V": 0.031, "Hartree–Fock": 0.083, "MP2": 0.042, "CCSD(T)": 0.037, "ZBL": 0.087, "Kr–C": 0.016, "Molière": 0.015}], "closest_approach": {"about": "The turning point of a head-on collision with that energy in the centre-of-mass frame, by interpolating each method's energies.", "values": [{"energy_eV": 1, "distance_Å": {"r²SCAN": 1.67, "LDA": 1.567, "PBE0": 1.678, "ωB97M-V": 1.711, "Hartree–Fock": 1.736, "MP2": 1.728, "CCSD(T)": 1.7, "ZBL": 2.149, "Kr–C": 1.942, "Molière": 1.994}, "formulas'_errors_in_%_of_r²SCAN's_distance": {"ZBL": 28.7, "Kr–C": 16.3, "Molière": 19.4}, "of_the_methods_but_Hartree–Fock": {"spread_in_%_of_r²SCAN's_distance": 9.6, "against_ZBL": "all stop the atoms closer together"}}, {"energy_eV": 3, "distance_Å": {"r²SCAN": 1.417, "LDA": 1.373, "PBE0": 1.417, "ωB97M-V": 1.431, "Hartree–Fock": 1.457, "MP2": 1.427, "CCSD(T)": 1.427, "ZBL": 1.735, "Kr–C": 1.612, "Molière": 1.681}, "formulas'_errors_in_%_of_r²SCAN's_distance": {"ZBL": 22.4, "Kr–C": 13.7, "Molière": 18.6}, "of_the_methods_but_Hartree–Fock": {"spread_in_%_of_r²SCAN's_distance": 4.1, "against_ZBL": "all stop the atoms closer together"}}, {"energy_eV": 10, "distance_Å": {"r²SCAN": 1.161, "LDA": 1.143, "PBE0": 1.162, "ωB97M-V": 1.168, "Hartree–Fock": 1.186, "MP2": 1.161, "CCSD(T)": 1.166, "ZBL": 1.339, "Kr–C": 1.268, "Molière": 1.349}, "formulas'_errors_in_%_of_r²SCAN's_distance": {"ZBL": 15.3, "Kr–C": 9.2, "Molière": 16.2}, "of_the_methods_but_Hartree–Fock": {"spread_in_%_of_r²SCAN's_distance": 2.1, "against_ZBL": "all stop the atoms closer together"}}, {"energy_eV": 30, "distance_Å": {"r²SCAN": 0.921, "LDA": 0.912, "PBE0": 0.922, "ωB97M-V": 0.924, "Hartree–Fock": 0.934, "MP2": 0.919, "CCSD(T)": 0.922, "ZBL": 1.026, "Kr–C": 0.979, "Molière": 1.06}, "formulas'_errors_in_%_of_r²SCAN's_distance": {"ZBL": 11.4, "Kr–C": 6.3, "Molière": 15.1}, "of_the_methods_but_Hartree–Fock": {"spread_in_%_of_r²SCAN's_distance": 1.3, "against_ZBL": "all stop the atoms closer together"}}, {"energy_eV": 100, "distance_Å": {"r²SCAN": 0.664, "LDA": 0.662, "PBE0": 0.665, "ωB97M-V": 0.665, "Hartree–Fock": 0.668, "MP2": 0.662, "CCSD(T)": 0.664, "ZBL": 0.732, "Kr–C": 0.703, "Molière": 0.765}, "formulas'_errors_in_%_of_r²SCAN's_distance": {"ZBL": 10.2, "Kr–C": 5.7, "Molière": 15.1}, "of_the_methods_but_Hartree–Fock": {"spread_in_%_of_r²SCAN's_distance": 0.5, "against_ZBL": "all stop the atoms closer together"}}, {"energy_eV": 300, "distance_Å": {"r²SCAN": 0.4694, "LDA": 0.4688, "PBE0": 0.4695, "ωB97M-V": 0.4697, "Hartree–Fock": 0.4701, "MP2": 0.4686, "CCSD(T)": 0.4689, "ZBL": 0.512, "Kr–C": 0.4937, "Molière": 0.525}, "formulas'_errors_in_%_of_r²SCAN's_distance": {"ZBL": 9.0, "Kr–C": 5.2, "Molière": 11.8}, "of_the_methods_but_Hartree–Fock": {"spread_in_%_of_r²SCAN's_distance": 0.2, "against_ZBL": "all stop the atoms closer together"}}, {"energy_eV": 1000, "distance_Å": {"r²SCAN": 0.2962, "LDA": 0.2962, "PBE0": 0.2962, "ωB97M-V": 0.2963, "Hartree–Fock": 0.296, "MP2": 0.2959, "CCSD(T)": 0.2959, "ZBL": 0.3235, "Kr–C": 0.3121, "Molière": 0.3159}, "formulas'_errors_in_%_of_r²SCAN's_distance": {"ZBL": 9.2, "Kr–C": 5.4, "Molière": 6.6}, "of_the_methods_but_Hartree–Fock": {"spread_in_%_of_r²SCAN's_distance": 0.1, "against_ZBL": "all stop the atoms closer together"}}, {"energy_eV": 3000, "distance_Å": {"r²SCAN": 0.1823, "LDA": 0.1823, "PBE0": 0.1823, "ωB97M-V": 0.1823, "Hartree–Fock": 0.1822, "MP2": 0.1822, "CCSD(T)": 0.1822, "ZBL": 0.1958, "Kr–C": 0.1881, "Molière": 0.1849}, "formulas'_errors_in_%_of_r²SCAN's_distance": {"ZBL": 7.4, "Kr–C": 3.2, "Molière": 1.4}, "of_the_methods_but_Hartree–Fock": {"spread_in_%_of_r²SCAN's_distance": 0.0, "against_ZBL": "all stop the atoms closer together"}}]}, "momentum_transfer_cross_section": {"about": "The classical scattering integral of 1 − cos θ over the impact area, at that energy in the centre-of-mass frame, by our own quadrature. A calculated curve counts only where it's positive, so the pair's attraction is left out. The nuclear stopping is the energy that the moving atom loses to one at rest, integrated over the impact area, and so is that area times half its loss in a head-on collision. It's for the elements' mean masses, and leaves out electronic stopping.", "values": [{"energy_eV": 100, "area_Å²": {"r²SCAN": 1.73, "LDA": 1.71, "PBE0": 1.73, "ωB97M-V": 1.73, "Hartree–Fock": 1.76, "MP2": 1.71, "CCSD(T)": 1.73, "ZBL": 2.1, "Kr–C": 1.93, "Molière": 2.29}, "formulas'_errors_in_%_of_r²SCAN's_area": {"ZBL": 21.6, "Kr–C": 11.6, "Molière": 32.5}, "nuclear_stopping": {"He on Ta": {"energy_in_the_laboratory_eV": 102, "eV_Å²": {"r²SCAN": 7.48, "ZBL": 9.1}}, "Ta on He": {"energy_in_the_laboratory_eV": 4621, "eV_Å²": {"r²SCAN": 338.0, "ZBL": 411.0}}}}, {"energy_eV": 300, "area_Å²": {"r²SCAN": 0.896, "LDA": 0.893, "PBE0": 0.897, "ωB97M-V": 0.897, "Hartree–Fock": 0.901, "MP2": 0.891, "CCSD(T)": 0.894, "ZBL": 1.07, "Kr–C": 0.995, "Molière": 1.16}, "formulas'_errors_in_%_of_r²SCAN's_area": {"ZBL": 19.7, "Kr–C": 11.0, "Molière": 29.2}, "nuclear_stopping": {"He on Ta": {"energy_in_the_laboratory_eV": 307, "eV_Å²": {"r²SCAN": 11.6, "ZBL": 13.9}}, "Ta on He": {"energy_in_the_laboratory_eV": 13862, "eV_Å²": {"r²SCAN": 526.0, "ZBL": 630.0}}}}, {"energy_eV": 1000, "area_Å²": {"r²SCAN": 0.385, "LDA": 0.384, "PBE0": 0.385, "ωB97M-V": 0.385, "Hartree–Fock": 0.384, "MP2": 0.384, "CCSD(T)": 0.384, "ZBL": 0.456, "Kr–C": 0.426, "Molière": 0.458}, "formulas'_errors_in_%_of_r²SCAN's_area": {"ZBL": 18.7, "Kr–C": 10.7, "Molière": 19.0}, "nuclear_stopping": {"He on Ta": {"energy_in_the_laboratory_eV": 1022, "eV_Å²": {"r²SCAN": 16.6, "ZBL": 19.8}}, "Ta on He": {"energy_in_the_laboratory_eV": 46208, "eV_Å²": {"r²SCAN": 753.0, "ZBL": 893.0}}}}, {"energy_eV": 3000, "area_Å²": {"r²SCAN": 0.155, "LDA": 0.155, "PBE0": 0.155, "ωB97M-V": 0.155, "Hartree–Fock": 0.155, "MP2": 0.155, "CCSD(T)": 0.155, "ZBL": 0.182, "Kr–C": 0.169, "Molière": 0.169}, "formulas'_errors_in_%_of_r²SCAN's_area": {"ZBL": 17.7, "Kr–C": 9.1, "Molière": 8.7}, "nuclear_stopping": {"He on Ta": {"energy_in_the_laboratory_eV": 3066, "eV_Å²": {"r²SCAN": 20.1, "ZBL": 23.7}}, "Ta on He": {"energy_in_the_laboratory_eV": 138623, "eV_Å²": {"r²SCAN": 910.0, "ZBL": 1070.0}}}}]}, "electronic_states": {"about": "In r²SCAN. The screening is the energy as a share of the bare nuclei's repulsion. The spin is the excess of electrons with one spin over those with the other, or 2S. Where S² is well over S(S + 1), the determinant mixes several spin states, and its spin needn't be the true ground state's. Other methods' spins are given where their lowest configuration's differs. A dipole is positive if the second atom's end is. The next configuration's energy is over the lowest's, and is given only where one that was run lies within 1 eV. It has to differ in its numbers of σ, π, δ or φ electrons, or of doubly filled orbitals.", "values": [{"distance_Å": 0.1, "screening": 0.431, "electrons": "27 σ, 30 π, 14 δ, 4 φ", "spin": 5, "S²": 8.77, "highest_filled_level_eV": -4.66, "dipole_D": 0.35, "next_configuration_eV": 0.97, "starts_tried": 15}, {"distance_Å": 0.125, "screening": 0.368, "electrons": "27 σ, 30 π, 14 δ, 4 φ", "spin": 5, "S²": 8.77, "highest_filled_level_eV": -4.68, "dipole_D": 0.36, "starts_tried": 16}, {"distance_Å": 0.15, "screening": 0.317, "electrons": "27 σ, 30 π, 14 δ, 4 φ", "spin": 5, "S²": 8.77, "highest_filled_level_eV": -4.73, "dipole_D": 0.31, "starts_tried": 16}, {"distance_Å": 0.2, "screening": 0.234, "electrons": "27 σ, 30 π, 14 δ, 4 φ", "spin": 5, "S²": 8.76, "highest_filled_level_eV": -4.84, "dipole_D": 0.25, "starts_tried": 19}, {"distance_Å": 0.25, "screening": 0.177, "electrons": "27 σ, 30 π, 14 δ, 4 φ", "spin": 5, "S²": 8.76, "highest_filled_level_eV": -4.64, "dipole_D": 0.27, "starts_tried": 17}, {"distance_Å": 0.3, "screening": 0.138, "electrons": "27 σ, 30 π, 14 δ, 4 φ", "spin": 5, "S²": 8.76, "highest_filled_level_eV": -4.42, "dipole_D": 0.3, "next_configuration_eV": 0.76, "starts_tried": 17}, {"distance_Å": 0.35, "screening": 0.111, "electrons": "27 σ, 30 π, 14 δ, 4 φ", "spin": 5, "S²": 8.76, "highest_filled_level_eV": -4.11, "dipole_D": 0.3, "next_configuration_eV": 0.45, "starts_tried": 23}, {"distance_Å": 0.4, "screening": 0.0894, "electrons": "27 σ, 30 π, 14 δ, 4 φ", "spin": 5, "S²": 8.75, "highest_filled_level_eV": -3.8, "dipole_D": 0.27, "spin_in_other_methods": {"LDA": 3, "ωB97M-V": 3, "MP2": 3, "CCSD(T)": 3}, "next_configuration_eV": 0.12, "starts_tried": 21}, {"distance_Å": 0.45, "screening": 0.0726, "electrons": "28 σ, 30 π, 13 δ, 4 φ", "spin": 3, "S²": 3.77, "highest_filled_level_eV": -4.99, "dipole_D": 0.77, "spin_in_other_methods": {"Hartree–Fock": 5}, "next_configuration_eV": 0.2, "starts_tried": 21}, {"distance_Å": 0.5, "screening": 0.0591, "electrons": "28 σ, 30 π, 13 δ, 4 φ", "spin": 3, "S²": 3.77, "highest_filled_level_eV": -5.03, "dipole_D": 0.93, "next_configuration_eV": 0.46, "starts_tried": 16}, {"distance_Å": 0.6, "screening": 0.04, "electrons": "28 σ, 30 π, 13 δ, 4 φ", "spin": 3, "S²": 3.77, "highest_filled_level_eV": -4.71, "dipole_D": 1.25, "spin_in_other_methods": {"LDA": 1}, "next_configuration_eV": 0.4, "starts_tried": 20}, {"distance_Å": 0.7, "screening": 0.0279, "electrons": "28 σ, 30 π, 13 δ, 4 φ", "spin": 3, "S²": 3.77, "highest_filled_level_eV": -4.4, "dipole_D": 1.47, "spin_in_other_methods": {"LDA": 1, "ωB97M-V": 1, "MP2": 1, "CCSD(T)": 1}, "next_configuration_eV": 0.26, "starts_tried": 21}, {"distance_Å": 0.8, "screening": 0.0198, "electrons": "28 σ, 30 π, 13 δ, 4 φ", "spin": 3, "S²": 3.77, "highest_filled_level_eV": -4.23, "dipole_D": 1.5, "spin_in_other_methods": {"LDA": 1, "PBE0": 1, "ωB97M-V": 1, "MP2": 1, "CCSD(T)": 1}, "next_configuration_eV": 0.24, "starts_tried": 20}, {"distance_Å": 0.9, "screening": 0.0141, "electrons": "28 σ, 30 π, 13 δ, 4 φ", "spin": 3, "S²": 3.77, "highest_filled_level_eV": -4.16, "dipole_D": 1.28, "spin_in_other_methods": {"LDA": 1}, "next_configuration_eV": 0.31, "starts_tried": 20}, {"distance_Å": 1.0, "screening": 0.01, "electrons": "28 σ, 30 π, 13 δ, 4 φ", "spin": 3, "S²": 3.77, "highest_filled_level_eV": -4.15, "dipole_D": 0.92, "spin_in_other_methods": {"LDA": 1}, "next_configuration_eV": 0.44, "starts_tried": 16}, {"distance_Å": 1.1, "screening": 0.00696, "electrons": "28 σ, 30 π, 13 δ, 4 φ", "spin": 3, "S²": 3.77, "highest_filled_level_eV": -4.18, "dipole_D": 0.52, "next_configuration_eV": 0.37, "starts_tried": 21}, {"distance_Å": 1.2, "screening": 0.00477, "electrons": "28 σ, 30 π, 13 δ, 4 φ", "spin": 3, "S²": 3.77, "highest_filled_level_eV": -4.23, "dipole_D": 0.13, "next_configuration_eV": 0.25, "starts_tried": 21}, {"distance_Å": 1.3, "screening": 0.00322, "electrons": "28 σ, 30 π, 13 δ, 4 φ", "spin": 3, "S²": 3.77, "highest_filled_level_eV": -4.26, "dipole_D": -0.24, "spin_in_other_methods": {"Hartree–Fock": 5}, "next_configuration_eV": 0.15, "starts_tried": 21}, {"distance_Å": 1.4, "screening": 0.00216, "electrons": "28 σ, 30 π, 13 δ, 4 φ", "spin": 3, "S²": 3.77, "highest_filled_level_eV": -4.23, "dipole_D": -0.57, "spin_in_other_methods": {"Hartree–Fock": 5}, "next_configuration_eV": 0.08, "starts_tried": 21}, {"distance_Å": 1.5, "screening": 0.00147, "electrons": "28 σ, 30 π, 13 δ, 4 φ", "spin": 3, "S²": 3.77, "highest_filled_level_eV": -4.21, "dipole_D": -0.86, "spin_in_other_methods": {"Hartree–Fock": 5}, "next_configuration_eV": 0.02, "starts_tried": 21}, {"distance_Å": 1.6, "screening": 0.00101, "electrons": "27 σ, 30 π, 14 δ, 4 φ", "spin": 5, "S²": 8.75, "highest_filled_level_eV": -3.08, "dipole_D": -0.29, "spin_in_other_methods": {"LDA": 3, "PBE0": 3, "ωB97M-V": 3, "MP2": 3, "CCSD(T)": 3}, "next_configuration_eV": 0.01, "starts_tried": 22}, {"distance_Å": 1.8, "screening": 0.000549, "electrons": "27 σ, 30 π, 14 δ, 4 φ", "spin": 5, "S²": 8.75, "highest_filled_level_eV": -3.11, "dipole_D": -0.51, "spin_in_other_methods": {"LDA": 3, "PBE0": 3, "ωB97M-V": 3, "MP2": 3, "CCSD(T)": 3}, "next_configuration_eV": 0.03, "starts_tried": 21}, {"distance_Å": 2.0, "screening": 0.000407, "electrons": "28 σ, 30 π, 13 δ, 4 φ", "spin": 3, "S²": 3.79, "highest_filled_level_eV": -4.3, "dipole_D": -1.39, "spin_in_other_methods": {"Hartree–Fock": 5}, "next_configuration_eV": 0.0, "starts_tried": 24}, {"distance_Å": 2.2, "screening": 0.000324, "electrons": "28 σ, 30 π, 13 δ, 4 φ", "spin": 3, "S²": 3.8, "highest_filled_level_eV": -4.38, "dipole_D": -1.26, "spin_in_other_methods": {"Hartree–Fock": 5}, "next_configuration_eV": 0.07, "starts_tried": 22}, {"distance_Å": 2.4, "screening": 0.000262, "electrons": "28 σ, 30 π, 13 δ, 4 φ", "spin": 3, "S²": 3.8, "highest_filled_level_eV": -4.45, "dipole_D": -1.05, "spin_in_other_methods": {"Hartree–Fock": 5}, "next_configuration_eV": 0.13, "starts_tried": 22}, {"distance_Å": 2.6, "screening": 0.000206, "electrons": "28 σ, 30 π, 13 δ, 4 φ", "spin": 3, "S²": 3.8, "highest_filled_level_eV": -4.51, "dipole_D": -0.83, "next_configuration_eV": 0.13, "starts_tried": 23}, {"distance_Å": 2.8, "screening": 0.000158, "electrons": "28 σ, 30 π, 13 δ, 4 φ", "spin": 3, "S²": 3.8, "highest_filled_level_eV": -4.57, "dipole_D": -0.64, "next_configuration_eV": 0.08, "starts_tried": 22}, {"distance_Å": 3.0, "screening": 0.000119, "electrons": "28 σ, 30 π, 13 δ, 4 φ", "spin": 3, "S²": 3.79, "highest_filled_level_eV": -4.61, "dipole_D": -0.48, "next_configuration_eV": 0.05, "starts_tried": 26}, {"distance_Å": 3.25, "screening": 8.12e-05, "electrons": "28 σ, 30 π, 13 δ, 4 φ", "spin": 3, "S²": 3.78, "highest_filled_level_eV": -4.65, "dipole_D": -0.33, "next_configuration_eV": 0.02, "starts_tried": 25}]}, "convergence_with_the_basis": [{"distance_Å": 0.2, "r²SCAN_eV": {"double_zeta": 2469.8, "triple_zeta": 2464.8, "quadruple_zeta": 2463.6}, "triple_over_quadruple_in_%": 0.0}, {"distance_Å": 0.45, "r²SCAN_eV": {"double_zeta": 341.5, "triple_zeta": 339.0, "quadruple_zeta": 338.2}, "triple_over_quadruple_in_%": 0.2}, {"distance_Å": 0.9, "r²SCAN_eV": {"double_zeta": 33.48, "triple_zeta": 33.01, "quadruple_zeta": 32.92}, "triple_over_quadruple_in_%": 0.3}, {"distance_Å": 1.4, "r²SCAN_eV": {"double_zeta": 3.277, "triple_zeta": 3.25, "quadruple_zeta": 3.239}, "triple_over_quadruple_in_%": 0.3}], "against_VASP": {"about": "How close VASP's PAW files can come. These are other runs than those above: r²SCAN without spin and with Fermi smearing of 0.3 eV, for the pair and its atoms, so that both codes treat spin and occupations alike. The values are free energies. VASP had its PBE-made files, a cubic box of 11 Å and the stated cutoff. Its error is against PySCF with all electrons, and includes those of its frozen cores, its overlapping spheres, its cutoff and its box, and that of PySCF's basis. The box's reached 3.5% in tests with Cs, at 3 eV. VASP's error is given as a percentage only where the all-electron repulsion is over 3 eV. A null is a run that didn't converge or finish, as VASP's may not where its spheres overlap far.", "values": [{"distance_Å": 0.6, "all_electrons_eV": 139.7, "VASP_eV": {"He and Ta at 400 eV": 80.81, "He and Ta_pv at 400 eV": 150.2, "He_GW and Ta_sv_GW at 900 eV": 139.0}, "error_in_%": {"He and Ta at 400 eV": -42.2, "He and Ta_pv at 400 eV": 7.5, "He_GW and Ta_sv_GW at 900 eV": -0.6}}, {"distance_Å": 0.7, "all_electrons_eV": 83.04, "VASP_eV": {"He and Ta at 400 eV": 54.87, "He and Ta_pv at 400 eV": 95.93, "He_GW and Ta_sv_GW at 900 eV": 86.64}, "error_in_%": {"He and Ta at 400 eV": -33.9, "He and Ta_pv at 400 eV": 15.5, "He_GW and Ta_sv_GW at 900 eV": 4.3}}, {"distance_Å": 0.8, "all_electrons_eV": 51.35, "VASP_eV": {"He and Ta at 400 eV": 37.73, "He and Ta_pv at 400 eV": 60.73, "He_GW and Ta_sv_GW at 900 eV": 54.21}, "error_in_%": {"He and Ta at 400 eV": -26.5, "He and Ta_pv at 400 eV": 18.3, "He_GW and Ta_sv_GW at 900 eV": 5.6}}, {"distance_Å": 0.9, "all_electrons_eV": 32.41, "VASP_eV": {"He and Ta at 400 eV": 25.79, "He and Ta_pv at 400 eV": 37.82, "He_GW and Ta_sv_GW at 900 eV": 33.83}, "error_in_%": {"He and Ta at 400 eV": -20.4, "He and Ta_pv at 400 eV": 16.7, "He_GW and Ta_sv_GW at 900 eV": 4.4}}, {"distance_Å": 1.0, "all_electrons_eV": 20.54, "VASP_eV": {"He and Ta at 400 eV": 17.22, "He and Ta_pv at 400 eV": 23.09, "He_GW and Ta_sv_GW at 900 eV": 21.07}, "error_in_%": {"He and Ta at 400 eV": -16.2, "He and Ta_pv at 400 eV": 12.4, "He_GW and Ta_sv_GW at 900 eV": 2.5}}, {"distance_Å": 1.1, "all_electrons_eV": 12.96, "VASP_eV": {"He and Ta at 400 eV": 11.23, "He and Ta_pv at 400 eV": 13.92, "He_GW and Ta_sv_GW at 900 eV": 13.13}, "error_in_%": {"He and Ta at 400 eV": -13.3, "He and Ta_pv at 400 eV": 7.4, "He_GW and Ta_sv_GW at 900 eV": 1.3}}, {"distance_Å": 1.2, "all_electrons_eV": 8.115, "VASP_eV": {"He and Ta at 400 eV": 7.266, "He and Ta_pv at 400 eV": 8.395, "He_GW and Ta_sv_GW at 900 eV": 8.193}, "error_in_%": {"He and Ta at 400 eV": -10.5, "He and Ta_pv at 400 eV": 3.5, "He_GW and Ta_sv_GW at 900 eV": 1.0}}, {"distance_Å": 1.3, "all_electrons_eV": 5.056, "VASP_eV": {"He and Ta at 400 eV": 4.726, "He and Ta_pv at 400 eV": 5.137, "He_GW and Ta_sv_GW at 900 eV": 5.118}, "error_in_%": {"He and Ta at 400 eV": -6.5, "He and Ta_pv at 400 eV": 1.6, "He_GW and Ta_sv_GW at 900 eV": 1.2}}, {"distance_Å": 1.4, "all_electrons_eV": 3.16, "VASP_eV": {"He and Ta at 400 eV": 3.096, "He and Ta_pv at 400 eV": 3.203, "He_GW and Ta_sv_GW at 900 eV": 3.207}, "error_in_%": {"He and Ta at 400 eV": -2.0, "He and Ta_pv at 400 eV": 1.4, "He_GW and Ta_sv_GW at 900 eV": 1.5}}, {"distance_Å": 1.5, "all_electrons_eV": 2.008, "VASP_eV": {"He and Ta at 400 eV": 2.037, "He and Ta_pv at 400 eV": 2.042, "He_GW and Ta_sv_GW at 900 eV": 2.038}}, {"distance_Å": 1.6, "all_electrons_eV": 1.323, "VASP_eV": {"He and Ta at 400 eV": 1.355, "He and Ta_pv at 400 eV": 1.35, "He_GW and Ta_sv_GW at 900 eV": 1.34}}]}, "run_times": ["a free atom's levels in PySCF, in r²SCAN and then Hartree–Fock, to choose its frozen core, 2 runs (1 atoms): 2 to 37 s each on 16 vCPUs (AMD EPYC).", "all-electron runs of a free atom in PySCF: a search of its configurations in r²SCAN, and then LDA, PBE0, ωB97M-V, Hartree–Fock, MP2 and CCSD(T), 2 runs (1 atoms): 6 to 904 s each on 16 vCPUs (AMD EPYC).", "all-electron runs of the pair at each distance in PySCF: a search of its configurations in r²SCAN, and then LDA, PBE0, ωB97M-V, Hartree–Fock, MP2 and CCSD(T) (2 atoms): 3,441 s on 32 vCPUs (Intel Xeon).", "a search of the pair's configurations, in all-electron Hartree–Fock in PySCF (2 atoms): 3,270 s on 16 vCPUs (AMD EPYC).", "all-electron runs of a free atom in PySCF, from each high-spin filling of its s and d orbitals: r²SCAN, LDA, PBE0, ωB97M-V, Hartree–Fock, MP2 and CCSD(T) (1 atoms): 294 s on 16 vCPUs (AMD EPYC).", "all-electron r²SCAN single points without spin in PySCF, of the pair and its atoms (2 atoms): 98 s on 16 vCPUs (AMD EPYC)."]}